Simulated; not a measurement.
{"formula": "Li8ThSe6", "space_group": "R-3", "property": "effective masses", "method": {"name": "r²SCAN without spin–orbit coupling or phonons, as the bare bands' conductivity masses, averaged over each edge's carriers at 300 K", "program": "The DFT code and BoltzTraP2 26.3.1", "known_error": "We have no test on the bands of thorium, whose masses depend strongly on the functional."}, "notes": ["A carrier's mass is the harmonic mean over directions.", "The distance to the next band is the least at one k-point, among the states within 0.1 eV of the edge.", "In reality an actinide's 5f bands are much changed by spin–orbit coupling and by correlation, which are left out, so the figures for any edge that is made of them are only a rough guide.", "Coordinates of k are in the reciprocal axes of the conventional cell.", "The remaining notes are on the crystal's structure and ground state.", "The gap in r²SCAN is typically 20 to 30% too narrow, by our tests.", "With spin–orbit coupling a gap in r²SCAN is usually too narrow, so it needn't be nearer the real one than the gap without."], "structure": {"cell": {"a": 7.217, "c": 20.467}, "sites": [["Li", "6c", 0, 0, 0.3366], ["Li", "18f", 0.0059, 0.3469, 0.876], ["Th", "3a", 0, 0, 0], ["Se", "18f", 0.0034, 0.3406, 0.7486]], "relaxed_in": "r²SCAN", "starting_structure": "a calculated one from the Alexandria database"}, "values": {"electron_mass_mₑ": 1.3, "electron_masses_by_direction_mₑ": {"in the ab plane": 1.1, "along c": 2.0}, "electron_density_of_states_mass_mₑ": 4.3, "effective_density_of_conduction_states_at_300_K_per_cm3": 2.2e+20, "conduction_bottom_at": "near k = (0.41, 0.18, 0.06)", "distance_to_the_next_conduction_band_eV": 0.04, "hole_mass_mₑ": 2.2, "hole_masses_by_direction_mₑ": {"in the ab plane": 2.1, "along c": 2.5}, "hole_density_of_states_mass_mₑ": 5.6, "effective_density_of_valence_states_at_300_K_per_cm3": 3.3e+20, "valence_top_at": "Γ", "distance_to_the_next_valence_band_eV": 0.0}, "ground_state": {"method": "r²SCAN", "program": "dft", "energy_above_hull_meV_per_atom": 3, "magnetic_order": "none"}, "run_times": {"this_property": ["r²SCAN single point with band energies, 2 runs (15 atoms, 50 k-points): 5 s (bands at 2 k-points) and 17 s (bands at 36 k-points) on 4 vCPUs (AMD EPYC).", "r²SCAN single point with band energies, 5 runs (15 atoms, 50 k-points): from 9 s (bands at 137 k-points) to 17 s (bands at 249 k-points) on 16 vCPUs, summing to 72 s.", "BoltzTraP2, band interpolation and Boltzmann transport (15 atoms, 10 bands, 653 irreducible k-points): 27 s on 4 vCPUs (AMD EPYC).", "Together these used 22 vCPU-minutes."]}}